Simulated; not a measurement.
{"formula": "VNi4Pt3", "space_group": "I4/mmm", "property": "electric field gradients and quadrupole couplings", "method": {"name": "r²SCAN", "program": "our DFT code", "known_error": "These runs use our DFT code's usual PAW data, as the ground state did."}, "notes": ["The gradients are for atoms at rest. Vzz is the tensor's principal value of largest size. A coupling is the size of eQVzz/h, for the isotope's tabulated quadrupole moment Q (Stone, IAEA, INDC(NDS)-0833, 2021). A site's number counts its element's sites in the structure's order.", "Spin–orbit coupling is left out, which can move the gradients at and beside Pt. In our tests it moved some heavy elements' by next to nothing, and Bi's in Bi₂Se₃ by over half.", "The gradients are those of the magnetic state, whose order, uneven filling of the orbitals or slight distortion can give a site a gradient or an asymmetry that the structure's symmetry forbids. Where it makes a site's atoms differ, the largest is given. An NQR line leaves out the hyperfine field of that order, which would split it.", "The remaining notes are on the crystal's structure and ground state.", "r²SCAN can give a metal moments that are too large, or that the real one lacks, and can choose the wrong order."], "caution": "Some of these results are doubtful; see the notes after them.", "values": {"sites": {"V": {"Vzz_1e21_V_per_m2": 1.5, "asymmetry": 0.0, "isotope": "51V", "quadrupole_coupling_size_MHz": 1.88, "highest_NQR_line_MHz": 0.404}, "Ni": {"Vzz_1e21_V_per_m2": 1.32, "asymmetry": 0.92, "isotope": "61Ni", "quadrupole_coupling_size_MHz": 5.18, "highest_NQR_line_MHz": 2.94}, "Pt1": {"Vzz_1e21_V_per_m2": -6.39, "asymmetry": 0.0, "Vzz_axis": "along c"}, "Pt2": {"Vzz_1e21_V_per_m2": 7.62, "asymmetry": 0.0, "Vzz_axis": "along c"}}}, "structure": {"cell": {"a": 3.772, "c": 14.199}, "sites": [["V", "2a", 0, 0, 0], ["Ni", "8g", 0, 0.5, 0.1208], ["Pt", "2b", 0, 0, 0.5], ["Pt", "4e", 0, 0, 0.2522]], "relaxed_in": "r²SCAN", "starting_structure": "a calculated one from the Alexandria database"}, "ground_state": {"method": "r²SCAN", "program": "our DFT code", "energy_above_hull_meV_per_atom": 72, "magnetic_order": "ferrimagnetic", "kind_of_order_is_decided_in_this_method": false}, "notes_on_the_results": {"notes": ["By Löwdin's projections in our DFT code, Pt1's d orbitals hold 8.95 electrons, and dxy + dx²−y² − (dxz + dyz)/2 − dz² is −0.06, with z along the axis of Vzz; Pt2's d orbitals hold 9.04 electrons, and dxy + dx²−y² − (dxz + dyz)/2 − dz² is −0.08, with z along the axis of Vzz. These counts move charge from anions to cations, so they compare only between sites with like neighbours, and to about 0.03 electron. A positive imbalance makes Vzz more positive, but uneven p orbitals, which aren't counted, often outweigh it.", "The gradient at Pt1 and Pt2 is what is left of large parts that cancel.", "The gradient at Ni is less sure than the known error says. In our repeats of gradients over 0.3 × 10²¹ V/m² that passed our other checks, our DFT code's and VASP's sizes differed by over a quarter at 17 of 48 sites of Ni, against 4% of the sites of most other elements.", "At V and Ni, a coarser mesh of k-points may change the gradient by up to a quarter, or by 0.04 × 10²¹ V/m² where it is small.", "We haven't compared a gradient at Pt1 and Pt2 with measurement, so the known error doesn't cover it.", "Where the asymmetry is near 1, Vzz's sign and axis say little.", "The remaining notes are on the crystal's structure and ground state.", "The magnetic order is undecided, since the lowest states are too close to rank with confidence."]}, "run_times": {"this_property": ["Our DFT code, r²SCAN single point with electric field gradients (8 atoms, 3,888 k-points, spin-polarised): 60 s on 16 vCPUs (Intel Xeon).", "Our DFT code, r²SCAN single point with electric field gradients on a coarser k-mesh as a check (8 atoms, 1,728 k-points, spin-polarised): 1.9 min on 4 vCPUs (Intel Xeon).", "Our DFT code, r²SCAN single point (8 atoms, 1,600 k-points, spin-polarised): 55 s on 16 vCPUs (AMD EPYC).", "Together these used 38 vCPU-minutes."]}}